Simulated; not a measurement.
{"formula": "Ca6AuIn5", "space_group": "Cmmm", "property": "optical response and colour of a metal", "method": {"name": "r²SCAN", "program": "dft", "known_error": "In our tests on 21 metals, its reflectance near 633 nm missed the measured one by 4 percentage points in the median, but by 19 to 28 in copper, TiN and AuAl₂, and in an earlier test by 38 in VN."}, "notes": ["The spectrum is that of independent particles, without local fields or spin–orbit coupling. The free electrons' damping isn't calculated, but taken as 0.1 eV. The transitions between bands are smeared by 0.1 eV, and their lifetimes, which would smooth peaks and dips, are left out.", "A reflectance is a flat surface's at normal incidence, and the colour is that of its mirror reflection in daylight. They and ε are means over polarisations. The film is free-standing and has that mean ε, and the sunlight is AM1.5G. The sphere is far smaller than the wavelength, and a value for a range is a mean over photon energy.", "The lowest plasmon is taken as the first energy at which ε₁ rises through zero with an ε₂ under 2, or under 5 if that zero is sharp. The strongest peak of energy loss can lie far higher. Over 8 eV ε₁ often grazes zero, so the plasmon can be many eV wide, and another zero could have counted. Its energy hasn't been tested against measurement."], "structure": {"cell": {"a": 5.346, "b": 16.119, "c": 7.65}, "sites": [["Ca", "4k", 0, 0, 0.2374], ["Ca", "8n", 0, 0.3411, 0.2459], ["Au", "2b", 0.5, 0, 0], ["In", "2c", 0.5, 0, 0.5], ["In", "4i", 0, 0.1756, 0], ["In", "4j", 0, 0.1711, 0.5]], "relaxed_in": "r²SCAN", "starting_structure": "a calculated one from the Alexandria database"}, "values": {"unscreened_plasma_energy_of_free_electrons_eV": 5.17, "least_unscreened_plasma_energy_over_polarisations_eV": 5.12, "polarisation_of_plasmon_and_onset": "none, as they are those of the mean ε", "lowest_plasmon_eV": 10.7, "interband_onset_eV": null, "reflectance_percent": {"450 nm": 54, "550 nm": 59, "633 nm": 63, "650 nm": 64}, "permittivity_at_633_nm": {"ε1": -8.4, "ε2": 12}, "interband_ε2": {"0.5 eV": 57, "0.75 eV": 22, "1 eV": 15, "1.25 eV": 14, "1.5 eV": 15, "2 eV": 11, "3 eV": 8.0, "5 eV": 4.2}, "plasmonic_quality_−ε1/ε2_at_633_nm": 0.72, "colour_CIELAB": {"L*": 81, "a*": 3, "b*": 5, "C*": 6}, "sunlight_absorbed_by_an_opaque_piece_percent": 32, "daylight_through_a_10_nm_film_percent": 38, "width_of_hyperbolic_range_eV": 0.0, "absorption_of_a_small_sphere_in_water_um2_per_um3": {"400 to 700 nm": 27, "700 to 1350 nm": 6.2}, "mean_interband_ε2_from_800_to_2500_nm": 20}, "ground_state": {"method": "r²SCAN", "program": "dft", "energy_above_hull_meV_per_atom": 24, "magnetic_order": "none"}, "notes_on_the_results": {"notes": ["The free electrons' plasma energy is 5.17 eV (5.2 along a, 5.2 along b and 5.1 along c). With the transitions between bands, the lowest plasmon lies at 10.70 eV, where the mean ε₁ rises through zero and ε₂, with the free electrons' part, is 0.44.", "The mean ε₂ of the transitions between bands is already over 1 at 0.3 eV, the lowest energy that is looked at, so no onset is given. A clear window, in which it stays under 1 just above the plasmon, is looked for only where the plasmon lies under 5 eV.", "At 633 nm, depending on the polarisation, it reflects 62% along a, 63% along b and 65% along c, a contrast of 2 points by the unrounded values.", "The absorption of a small sphere of it in water has no strong, clear peak between 0.5 and 5 eV, but rises to 107 μm² per μm³ by 5 eV. The sphere's plasmon needs ε₁ near −3.5 and a small ε₂."]}, "run_times": {"this_property": ["r²SCAN single point with independent-particle optics (12 atoms, 192 k-points, 96-point k-mesh for the optics, 194 bands, k·p interpolation between the k-points): 2.8 min on 4 vCPUs (AMD EPYC)."]}}